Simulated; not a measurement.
{"formula": "Ba2MnAs2", "space_group": "Ibam", "property": "magnetic ground state among collinear orders", "method": {"name": "r²SCAN+rVV10", "program": "dft", "known_error": "On insulators without a U in our tests, it told rightly whether a magnet has a net moment or is an antiferromagnet in 124 of 135, missed measured ordered moments by 0.4 μB on average, and gave an order to 9 of 22 that really have none. Its competing phases and elements may have used one too. Put on one zero, their energies agreed within 0.13 meV per atom in nine of ten, but about one magnetic run in fifty ended in another state."}, "notes": ["The moments are spins alone, and a site's is that within a sphere whose radius is about 0.4 of its atom's shortest bond.", "Without a U, the gap in r²SCAN+rVV10 of a compound with moments on an open d shell can be several times too narrow."], "caution": "Some of these results are doubtful; see the notes after them.", "values": {"magnetic_order": "antiferromagnetic", "kind_of_order_is_decided_in_this_method": true, "net_moment_μB_per_formula_unit": 0.0, "site_moments_μB": {"Mn": [4.03, -4.03]}, "list_of_orders": [{"order": "the ground state's order (spins opposed in all of the Mn–Mn pairs at 3.28 Å, all at 6.99 Å and half at 7.58 Å)", "energy_meV_per_magnetic_atom": -163}, {"order": "spins opposed in all of the Mn–Mn pairs at 3.28 Å, none at 6.99 Å and all at 7.58 Å", "energy_meV_per_magnetic_atom": -163}, {"order": "spins opposed in all of the Mn–Mn pairs at 3.28 Å, none at 6.99 Å and none at 7.58 Å", "energy_meV_per_magnetic_atom": -160}, {"order": "spins opposed in half of the Mn–Mn pairs at 3.28 Å, none at 6.99 Å and half at 7.58 Å", "energy_meV_per_magnetic_atom": -90}, {"order": "parallel spins", "energy_meV_per_magnetic_atom": 0}]}, "structure": {"cell": {"a": 6.999, "b": 13.451, "c": 6.474}, "sites": [["Ba", "8j", 0.1846, 0.3579, 0], ["Mn", "4a", 0, 0, 0.25], ["As", "8j", 0.2025, 0.1069, 0]], "relaxed_in": "r²SCAN+rVV10", "starting_structure": "a calculated one from the Alexandria database"}, "ground_state": {"method": "r²SCAN+rVV10", "program": "dft", "energy_above_hull_meV_per_atom": 0}, "notes_on_the_results": {"notes": ["By their coarse meshes of k-points, the list's energies can be several meV off.", "Spins are opposed in all of the Mn–Mn pairs at 3.24 Å.", "This is the lowest state found from eight collinear starts. The list's distances and energies, per Mn, are from rougher runs with fewer k-points, on the structure relaxed from parallel spins. With the two compared states relaxed and with the full k-points, this state lies 172 meV per Mn below parallel spins. The list leaves out further states, from −90 up. In the list, the state at 0 is a metal."]}}